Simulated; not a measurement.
{"series": "Responses to fields and strains: Fluorite oxides with 2 Gd on cation sites and 1 anion vacancy, in a cell of 32 formula units, as a (001) film at -3% strain", "what_changes": "the host", "about": "These values are gathered from the members' own records, and the series may have further members that aren't given here. A pair of members is compared in the methods that have both. The methods disagree on it if two put it in opposite orders, each by more than any stated margin, and it's otherwise too close to tell if one is within that margin. Signs are counted likewise. A percentage is null where the mean size is within the margin. Agreement between methods doesn't show that they're right.", "quantities": [{"quantity": "the polar phase's static permittivity normal to the film", "methods_and_checks": ["DFT, for one domain at 0 K, from structures that the learned potential PET-MAD proposed. Each functional has its own relaxations. Against measurements, the static permittivity of stress-free cells in r²SCAN+rVV10 had errors of −31 to +145% (8 values) in HfO2 and its alloys and −11 to +27% (6 values) in ZrO2 and its alloys."], "members": [{"member": "Hf0.5Zr0.5O2", "r²SCAN+rVV10": 25.3, "r²SCAN": 25.3, "PBEsol": 25.8, "LDA": 25.3}, {"member": "HfO2", "r²SCAN+rVV10": 22.1, "r²SCAN": 22.3, "PBEsol": 22.9, "LDA": 22.1}, {"member": "ZrO2", "r²SCAN+rVV10": 35.3, "r²SCAN": 39.1, "PBEsol": 36.4}], "agreement": {"margin": 0.4, "all methods": {"on_each_member's_sign": {"agree": 3, "disagree": 0}, "on_each_pair's_order": {"agree": 3, "disagree": 0}}, "r²SCAN against r²SCAN+rVV10": {"on_each_member's_sign": {"agree": 3, "disagree": 0}, "on_each_pair's_order": {"agree": 3, "disagree": 0}, "mean_difference": 1.33, "mean_absolute_difference_as_percent_of_the_mean_size": 4.8, "mean_absolute_difference_in_changes_between_members_as_percent_of_their_mean_size": 28.8}, "PBEsol against r²SCAN+rVV10": {"on_each_member's_sign": {"agree": 3, "disagree": 0}, "on_each_pair's_order": {"agree": 3, "disagree": 0}, "mean_difference": 0.8, "mean_absolute_difference_as_percent_of_the_mean_size": 2.9, "mean_absolute_difference_in_changes_between_members_as_percent_of_their_mean_size": 4.5}, "LDA against r²SCAN+rVV10": {"on_each_member's_sign": {"agree": 2, "disagree": 0}, "on_each_pair's_order": {"agree": 1, "disagree": 0}, "mean_difference": 0.0, "mean_absolute_difference_as_percent_of_the_mean_size": 0.0, "mean_absolute_difference_in_changes_between_members_as_percent_of_their_mean_size": 0.0}}}, {"quantity": "the polar phase's e33, in C/m²", "methods_and_checks": ["DFT, for one domain at 0 K, from structures that the learned potential PET-MAD proposed. Each functional has its own relaxations. Signs are for an axis along the polarisation, as counted from the fluorite structure. This quantity wasn't checked against measurements in HfO2 or ZrO2."], "members": [{"member": "Hf0.5Zr0.5O2", "r²SCAN+rVV10": -0.82, "r²SCAN": -0.53, "PBEsol": -0.66, "LDA": -0.98}, {"member": "HfO2", "r²SCAN+rVV10": -0.71, "r²SCAN": -0.49, "PBEsol": -0.59, "LDA": -0.82}, {"member": "ZrO2", "r²SCAN+rVV10": 0.27, "r²SCAN": 0.75, "PBEsol": 0.37}], "agreement": {"margin": 0.015, "all methods": {"on_each_member's_sign": {"agree": 3, "disagree": 0}, "on_each_pair's_order": {"agree": 3, "disagree": 0}}, "r²SCAN against r²SCAN+rVV10": {"on_each_member's_sign": {"agree": 3, "disagree": 0}, "on_each_pair's_order": {"agree": 3, "disagree": 0}, "mean_difference": 0.33, "mean_absolute_difference_as_percent_of_the_mean_size": 55.0, "mean_absolute_difference_in_changes_between_members_as_percent_of_their_mean_size": 23.9}, "PBEsol against r²SCAN+rVV10": {"on_each_member's_sign": {"agree": 3, "disagree": 0}, "on_each_pair's_order": {"agree": 3, "disagree": 0}, "mean_difference": 0.127, "mean_absolute_difference_as_percent_of_the_mean_size": 21.1, "mean_absolute_difference_in_changes_between_members_as_percent_of_their_mean_size": 5.5}, "LDA against r²SCAN+rVV10": {"on_each_member's_sign": {"agree": 2, "disagree": 0}, "on_each_pair's_order": {"agree": 1, "disagree": 0}, "mean_difference": -0.135, "mean_absolute_difference_as_percent_of_the_mean_size": 17.6, "mean_absolute_difference_in_changes_between_members_as_percent_of_their_mean_size": 45.5}}}, {"quantity": "the polar phase's d33 with its plane clamped, in pm/V", "methods_and_checks": ["DFT, for one domain at 0 K, from structures that the learned potential PET-MAD proposed. Each functional has its own relaxations. Signs are for an axis along the polarisation, as counted from the fluorite structure. This quantity wasn't checked against measurements in HfO2 or ZrO2."], "members": [{"member": "Hf0.5Zr0.5O2", "r²SCAN+rVV10": -2.13, "r²SCAN": -1.37, "PBEsol": -1.72, "LDA": -2.45}, {"member": "HfO2", "r²SCAN+rVV10": -1.72, "r²SCAN": -1.18, "PBEsol": -1.47, "LDA": -1.95}, {"member": "ZrO2", "r²SCAN+rVV10": 0.48, "r²SCAN": 1.58, "PBEsol": 0.74}], "agreement": {"margin": 0.05, "all methods": {"on_each_member's_sign": {"agree": 3, "disagree": 0}, "on_each_pair's_order": {"agree": 3, "disagree": 0}}, "r²SCAN against r²SCAN+rVV10": {"on_each_member's_sign": {"agree": 3, "disagree": 0}, "on_each_pair's_order": {"agree": 3, "disagree": 0}, "mean_difference": 0.8, "mean_absolute_difference_as_percent_of_the_mean_size": 55.4, "mean_absolute_difference_in_changes_between_members_as_percent_of_their_mean_size": 21.5}, "PBEsol against r²SCAN+rVV10": {"on_each_member's_sign": {"agree": 3, "disagree": 0}, "on_each_pair's_order": {"agree": 3, "disagree": 0}, "mean_difference": 0.307, "mean_absolute_difference_as_percent_of_the_mean_size": 21.2, "mean_absolute_difference_in_changes_between_members_as_percent_of_their_mean_size": 6.1}, "LDA against r²SCAN+rVV10": {"on_each_member's_sign": {"agree": 2, "disagree": 0}, "on_each_pair's_order": {"agree": 1, "disagree": 0}, "mean_difference": -0.275, "mean_absolute_difference_as_percent_of_the_mean_size": 14.3, "mean_absolute_difference_in_changes_between_members_as_percent_of_their_mean_size": 22.0}}}, {"quantity": "the tetragonal phase's static permittivity normal to the film, with its fourfold axis along the film's normal", "methods_and_checks": ["DFT, for one domain at 0 K, from structures that the learned potential PET-MAD proposed. Each functional has its own relaxations. Against measurements, the static permittivity of stress-free cells in r²SCAN+rVV10 had errors of −31 to +145% (8 values) in HfO2 and its alloys and −11 to +27% (6 values) in ZrO2 and its alloys."], "members": [{"member": "Hf0.5Zr0.5O2", "r²SCAN+rVV10": 20.4, "r²SCAN": 20.3, "PBEsol": 22.0, "LDA": 22.5}, {"member": "HfO2", "r²SCAN+rVV10": 19.1, "PBEsol": 20.6, "LDA": 21.1}, {"member": "ZrO2", "r²SCAN+rVV10": 20.4, "r²SCAN": 20.1, "PBEsol": 22.1, "LDA": 23.0}], "agreement": {"margin": 0.2, "all methods": {"on_each_member's_sign": {"agree": 3, "disagree": 0}, "on_each_pair's_order": {"agree": 2, "disagree": 0, "too_close_to_tell": 1}}, "PBEsol against r²SCAN+rVV10": {"on_each_member's_sign": {"agree": 3, "disagree": 0}, "on_each_pair's_order": {"agree": 2, "disagree": 0, "too_close_to_tell": 1}, "mean_difference": 1.6, "mean_absolute_difference_as_percent_of_the_mean_size": 8.0, "mean_absolute_difference_in_changes_between_members_as_percent_of_their_mean_size": 15.4}, "LDA against r²SCAN+rVV10": {"on_each_member's_sign": {"agree": 3, "disagree": 0}, "on_each_pair's_order": {"agree": 2, "disagree": 0, "too_close_to_tell": 1}, "mean_difference": 2.23, "mean_absolute_difference_as_percent_of_the_mean_size": 11.2, "mean_absolute_difference_in_changes_between_members_as_percent_of_their_mean_size": 46.2}, "r²SCAN against r²SCAN+rVV10": {"on_each_member's_sign": {"agree": 2, "disagree": 0}, "on_each_pair's_order": {"agree": 0, "disagree": 0, "too_close_to_tell": 1}, "mean_difference": -0.2, "mean_absolute_difference_as_percent_of_the_mean_size": 1.0, "mean_absolute_difference_in_changes_between_members_as_percent_of_their_mean_size": null}}}, {"quantity": "the monoclinic phase's static permittivity normal to the film, with its long axis (when stress-free) along the film's normal and its twofold axis in the film's plane", "methods_and_checks": ["DFT, for one domain at 0 K, from structures that the learned potential PET-MAD proposed. Each functional has its own relaxations. Against measurements, the static permittivity of stress-free cells in r²SCAN+rVV10 had errors of −31 to +145% (8 values) in HfO2 and its alloys and −11 to +27% (6 values) in ZrO2 and its alloys."], "members": [{"member": "Hf0.5Zr0.5O2", "r²SCAN+rVV10": 15.2, "r²SCAN": 15.5, "PBEsol": 15.8, "LDA": 15.1}, {"member": "HfO2", "r²SCAN+rVV10": 14.4, "r²SCAN": 14.7, "PBEsol": 15.1, "LDA": 14.4}, {"member": "ZrO2", "note": "In r²SCAN+rVV10, r²SCAN and LDA the monoclinic cell lies 25 to 35% of the way from the pure phase to the tetragonal phase, so its permittivity can be far from an undistorted one's.", "r²SCAN+rVV10": 16.6, "r²SCAN": 16.5, "PBEsol": 16.9, "LDA": 16.7}], "agreement": {"margin": 0.2, "all methods": {"on_each_member's_sign": {"agree": 3, "disagree": 0}, "on_each_pair's_order": {"agree": 3, "disagree": 0}}, "r²SCAN against r²SCAN+rVV10": {"on_each_member's_sign": {"agree": 3, "disagree": 0}, "on_each_pair's_order": {"agree": 3, "disagree": 0}, "mean_difference": 0.167, "mean_absolute_difference_as_percent_of_the_mean_size": 1.5, "mean_absolute_difference_in_changes_between_members_as_percent_of_their_mean_size": 18.2}, "PBEsol against r²SCAN+rVV10": {"on_each_member's_sign": {"agree": 3, "disagree": 0}, "on_each_pair's_order": {"agree": 3, "disagree": 0}, "mean_difference": 0.533, "mean_absolute_difference_as_percent_of_the_mean_size": 3.5, "mean_absolute_difference_in_changes_between_members_as_percent_of_their_mean_size": 18.2}, "LDA against r²SCAN+rVV10": {"on_each_member's_sign": {"agree": 3, "disagree": 0}, "on_each_pair's_order": {"agree": 3, "disagree": 0}, "mean_difference": 0.0, "mean_absolute_difference_as_percent_of_the_mean_size": 0.4, "mean_absolute_difference_in_changes_between_members_as_percent_of_their_mean_size": 9.1}}}]}